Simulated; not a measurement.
{"material": "an amorphous solid of 7.1% H, 92.9% Si by atoms, at 2.4 g/cm³", "nominal_atomic_percent": {"H": 7.1, "Si": 92.9}, "how_its_cells_were_made": "Learned potentials (NEPs) cooled 6 melts of about 106 atoms (starting temperature 1900 to 2100 K) at 4.1 to 280 K/ps, at the stated density. Of several coolings of each, the amorphous one of lowest energy was annealed by the learned potential PET-MAD. The amorphous ones were 5 from NEP89 and 1 from the NEP fitted to PBEsol. VASP, in r²SCAN+rVV10 without spin, then relaxed each glass's atoms at 0 K. Springs hindered gas molecules from forming while it was hot. The density is an input. So fast a quench leaves far more dangling bonds than a real film has, and the composition may really crystallise or unmix.", "cell": "Number 3 of 6. One cell's values scatter about the glass's.", "atoms_in_the_cell": {"H": 6, "Si": 96}, "structure": {"method": "A learned potential's quench, last relaxed in r²SCAN+rVV10 by our DFT code.", "cubic_cell_side_angstrom": 12.319, "positions_angstrom": {"H": [[11.95, 10.55, 4.59], [1.87, 4.88, 9.35], [1.58, 2.66, 0.15], [1.13, 2.63, 9.15], [2.1, 1.66, 10.35], [1.56, 4.42, 11.4]], "Si": [[4.09, 9.99, 2.95], [7.51, 8.58, 3.71], [4.59, 3.41, 10.63], [5.79, 4.97, 1.43], [9.92, 0.99, 5.57], [9.16, 4.3, 10.6], [3.39, 10.77, 9.27], [1.44, 3.86, 8.37], [9.78, 1.79, 0.83], [9.21, 7.74, 0.39], [2.48, 1.24, 6.8], [3.09, 8.35, 12.29], [0.67, 12.17, 7.52], [8.09, 2.37, 11.5], [2.98, 4.73, 11.68], [7.97, 2.65, 3.33], [2.27, 11.55, 5.56], [4.37, 10.23, 11.32], [11.5, 2.63, 2.24], [8.27, 6.39, 3.58], [5.88, 9.61, 6.99], [0.84, 7.33, 8.52], [1.28, 2.02, 1.47], [4.3, 5.55, 7.3], [12.1, 6.41, 10.47], [11.36, 4.36, 11.47], [8.51, 11.78, 4.58], [9.51, 9.79, 3.87], [6.61, 7.85, 5.75], [3.43, 8.06, 4.11], [7.93, 11.73, 11.5], [11.2, 1.92, 11.2], [11.74, 3.91, 7.29], [3.85, 6.71, 10.9], [0.83, 8.2, 11.71], [0.51, 6.67, 2.38], [6.02, 2.97, 4.57], [10.51, 8.8, 5.86], [3.71, 9.11, 7.7], [0.61, 11.51, 3.97], [4.37, 11.8, 4.44], [6.21, 5.19, 3.77], [9.9, 1.36, 9.26], [8.54, 0.55, 2.52], [5.72, 4.34, 8.74], [6.02, 2.94, 0.17], [8.24, 7.27, 9.01], [10.0, 7.49, 10.51], [3.14, 3.61, 6.76], [9.78, 3.52, 8.47], [6.22, 9.64, 1.98], [11.08, 4.93, 5.32], [8.22, 4.0, 6.82], [6.35, 11.55, 5.73], [11.74, 1.22, 4.13], [9.33, 5.78, 1.63], [1.65, 12.16, 0.79], [3.21, 7.08, 8.66], [11.49, 4.89, 1.51], [12.31, 12.22, 11.48], [0.38, 7.86, 6.23], [0.64, 6.08, 4.64], [6.69, 9.9, 10.8], [9.65, 10.15, 7.78], [2.72, 3.1, 2.97], [10.21, 11.02, 11.82], [6.26, 2.85, 6.97], [1.73, 10.37, 2.25], [10.25, 9.59, 1.5], [4.85, 6.51, 5.16], [6.98, 8.34, 0.15], [1.88, 4.09, 4.88], [6.34, 0.65, 7.65], [8.18, 3.78, 1.3], [5.97, 6.37, 11.86], [1.19, 11.42, 9.61], [3.78, 12.31, 12.19], [4.46, 1.63, 3.45], [2.27, 9.19, 5.86], [7.64, 0.88, 9.69], [3.56, 1.4, 10.35], [3.49, 4.86, 1.62], [10.5, 9.65, 9.91], [9.63, 6.69, 5.46], [0.54, 2.39, 5.8], [0.09, 8.8, 1.53], [2.8, 7.05, 2.05], [7.98, 6.32, 6.94], [7.48, 9.46, 8.64], [5.25, 1.04, 1.33], [10.64, 12.3, 7.53], [6.96, 11.81, 1.3], [9.45, 3.25, 5.0], [4.12, 0.42, 8.34], [7.23, 5.53, 10.12], [0.41, 9.3, 9.72]]}}, "density": {"method": "It's an input.", "g_per_cm3": 2.4}, "pressure": {"method": "The static pressure at that density, in r²SCAN+rVV10 by our DFT code.", "known_error": "It was within 1.5 GPa of VASP's in 19 films. It depends on the quench, and isn't a prediction of a deposited film's stress.", "gpa": 2.5}, "thermal_conductivity": {"method": "Calculated by the harmonic theory of Allen and Feldman, in r²SCAN+rVV10 without spin, by our plane-wave PAW DFT code. That relaxed the cell's atoms again at its volume, to 0.003 eV/Å, and found its force constants by perturbation theory, at 500 eV and the k-point (¼, ¼, ¼). They were interpolated to 4×4×4 wavevectors. The long-ranged forces of the Born charges are left out in this cell, where the filled and empty levels at that k-point, which may be a defect's, lie within 0.5 eV, and the levels there are smeared by 0.05 eV. A mode's diffusivity sums its couplings to the others by the heat flux, and we gave that sum's delta function a Gaussian's standard deviation of 1.2 meV, which is four spacings of the lower half of the modes. The modes have Bose–Einstein statistics, and the structure is frozen at every temperature. Anharmonicity, the long free paths of sound waves, any electrons' heat and a film's interfaces are left out.", "known_error": "It failed its check, and can read far too low. For 17 films of silicon nitride, silicon and carbon at room temperature, it gave a median 0.7 of the measured value, and 0.4 to 1.0 for eight in ten. It told them apart no better than one constant does. Hydrogenated silicon came out at a third of the measured value, and a bulk diamond-like carbon at under a tenth. Three carbon films read 0.8 to 1.5 at room temperature, and 0.4 to 0.9 at 100 K.", "cautions": ["Some of these results are doubtful; see the notes after them."], "at_300_k_w_per_m_k": 0.81, "along_x_y_and_z_at_300_k_w_per_m_k": [0.74, 0.79, 0.898], "by_temperature_w_per_m_k": {"100 K": 0.479, "150 K": 0.634, "200 K": 0.724, "250 K": 0.777, "300 K": 0.81, "400 K": 0.846, "500 K": 0.865, "600 K": 0.875}, "notes_on_the_results": {"cautions": ["In this cell, halving or doubling the Gaussian changes the value at 100 K by 14%."]}}, "run_times": ["r²SCAN+rVV10 relaxation, perturbation theory and Allen–Feldman sums in our DFT code (102 atoms): 1,371 s on 16 vCPUs (AMD EPYC)."]}